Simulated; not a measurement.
{"formula": "Gd3CI3", "space_group": "P2_1/m", "property": "magnetic ground state among collinear orders", "method": {"name": "r²SCAN+rVV10", "program": "dft", "known_error": "On compounds whose moments are Gd's in our tests, it told rightly whether a magnet has a net moment or is an antiferromagnet in 74 of 88, and gave a net moment to 14 of the 68 antiferromagnets. Its competing phases and elements may have used one too. Put on one zero, their energies agreed within 0.13 meV per atom in nine of ten, but about one magnetic run in fifty ended in another state."}, "notes": ["The moments are spins alone, and a site's is that within a sphere whose radius is about 0.4 of its atom's shortest bond.", "A label such as Gd1 counts that element's sites, in the structure's order.", "The values with spin–orbit coupling rest on a further run, with no atom moved and the spins started along c. All the others leave it out."], "caution": "Some of these results are doubtful; see the notes after them.", "structure": {"cell": {"a": 8.653, "b": 3.926, "c": 11.819, "beta": 92.12}, "sites": [["Gd", "2e", 0.0837, 0.25, 0.4009], ["Gd", "2e", 0.1138, 0.25, 0.8206], ["Gd", "2e", 0.7034, 0.25, 0.3826], ["C", "2e", 0.1173, 0.25, 0.6173], ["I", "2e", 0.1481, 0.25, 0.1225], ["I", "2e", 0.6157, 0.25, 0.6345], ["I", "2e", 0.6173, 0.25, 0.1238]], "relaxed_in": "r²SCAN+rVV10", "starting_structure": "a calculated one from the Materials Project"}, "values": {"magnetic_order": "antiferromagnetic", "kind_of_order_is_decided_in_this_method": true, "net_moment_μB_per_formula_unit": 0.0, "site_moments_μB": {"Gd1": [7.03, -7.03], "Gd2": [7.04, -7.04], "Gd3": [7.03, -7.03], "C": [0.16, -0.16]}, "with_spin_orbit": {"sizes_of_spin_moments_μB": {"Gd": 7.0, "C": 0.16}}, "without_it_on_the_same_k_points": {"sizes_of_spin_moments_μB": {"Gd": 7.03, "C": 0.16}}, "list_of_orders": [{"order": "the ground state's order (spins opposed in none of the Gd1–Gd3 pairs at 3.30 Å, all of the Gd1–Gd1 pairs at 3.43 Å, all of the Gd3–Gd3 pairs at 4.94 Å, all of the Gd2–Gd2 pairs at 5.10 Å, none of the bridged Gd1–Gd3 pairs at 6.65 Å and all of the Gd1–Gd2 pairs at 6.82 Å)", "energy_meV_per_magnetic_atom": -27}, {"order": "spins opposed in none of the Gd1–Gd3 pairs at 3.30 Å, all of the Gd1–Gd1 pairs at 3.43 Å, none of the Gd3–Gd3 pairs at 4.94 Å, all of the Gd2–Gd2 pairs at 5.10 Å, all of the bridged Gd1–Gd3 pairs at 6.65 Å and all of the Gd1–Gd2 pairs at 6.82 Å", "energy_meV_per_magnetic_atom": -27}, {"order": "spins opposed in none of the Gd1–Gd3 pairs at 3.30 Å, all of the Gd1–Gd1 pairs at 3.43 Å, all of the Gd3–Gd3 pairs at 4.94 Å, none of the Gd2–Gd2 pairs at 5.10 Å, none of the bridged Gd1–Gd3 pairs at 6.65 Å and none of the Gd1–Gd2 pairs at 6.82 Å", "energy_meV_per_magnetic_atom": -26}, {"order": "parallel spins", "energy_meV_per_magnetic_atom": 0}]}, "ground_state": {"method": "r²SCAN+rVV10", "program": "dft", "energy_above_hull_meV_per_atom": 0}, "notes_on_the_results": {"notes": ["By their coarse meshes of k-points, the list's energies can be several meV off.", "Learned potentials relaxed some other structures of this formula and put them higher, and DFT didn't calculate them, so one may still be lower.", "Spins are parallel out to 3.29 Å, and opposed in all of the Gd1–Gd1 pairs at 3.42 Å and in none of the Gd2–Gd3 pairs at 3.52 Å. The spins form (001) layers 2.5 to 4.2 Å apart, two up and two down. The pairs that I bridges at over 140° are Gd–I–Gd at 6.66 Å (169°), all parallel; and Gd–I–Gd at 6.87 Å (166°), all opposed.", "This is the lowest state found from 41 collinear starts. The list's distances and energies, per Gd, are from rougher runs with fewer k-points, on the structure relaxed from parallel spins. With the two compared states relaxed and with the full k-points, this state lies 28 meV per Gd below parallel spins. The list leaves out further states, from −26 up.", "In r²SCAN+rVV10, a gap as narrow as this crystal's is often half the real one, or less."]}}